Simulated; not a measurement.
{"formula": "Y3Ru2Pd", "space_group": "P4/mmm", "property": "orbital make-up of the electronic states", "method": {"name": "r²SCAN, with Löwdin's projections of the states", "program": "our DFT code", "known_error": "In our tests on 61 crystals, our DFT code and VASP agreed within 0.05 eV on a centre and 1 point on a share nine times in ten, but another choice of orbitals often changes a share by 10 to 60% of itself, and typically moves a centre by 0.1 eV, or by 0.3 for an early metal's d and 0.7 for a metal's p."}, "notes": ["Our DFT code projects the states on free atoms' orbitals, made orthogonal by Löwdin's method, and our own script averages over energy, so counts and shares are approximate.", "A shell's centre is the mean energy of the middle 80% of its filled states, over all its element's atoms, and its marks are the means around their 10% and 90% points. Its count includes its share of the bonds, so a formally empty shell has one too.", "Energies are from the Fermi level, and states are counted down to −12 eV, or −17 for Y 4d. A shell may have gaps between its marks, so its centre is a mean and needn't be a level. Weight in a distant band can pull a mark far out, and the centre too.", "Densities of states are of both spins, and are converged to about 5%, except beside narrow peaks and in dips. Those at the Fermi level are averaged over about 0.1 eV, so beside a steep edge they take in its tail.", "The rest of the states lies in shells that aren't named, such as most elements' outer s, or in no orbital, as between the atoms. Most metals' empty p shells aren't projected on, so their neighbours' counts and shares take in part of that weight.", "The d shell of Y is wide enough to take in part of the neighbours' states, so its weight in the filled states and at the Fermi level can be too high."], "values": {"filled_shells": {"Y 4d": {"electrons_per_atom": 2.0, "centre_eV": -1.97, "lower_mark_eV": -3.6, "upper_mark_eV": -0.5}, "Ru 4d": {"electrons_per_atom": 7.5, "centre_eV": -1.53, "lower_mark_eV": -2.7, "upper_mark_eV": -0.7}, "Pd 4d": {"electrons_per_atom": 9.3, "centre_eV": -3.27, "lower_mark_eV": -3.9, "upper_mark_eV": -2.1}}, "states_at_the_fermi_level_per_eV_per_atom": 0.38, "mean_states_per_eV_per_atom_in_ranges_from_the_fermi_level": {"−1.5 to 0 eV": 1.23, "−0.3 to 0 eV": 0.46, "0 to 0.3 eV": 0.33, "0 to 1.5 eV": 0.49}, "shares_at_the_fermi_level_percent": {"Y 4d": 47, "Ru 4d": 25, "Pd 4d": 3, "the rest": 25}, "states_at_the_fermi_level_per_eV_per_atom_of_its_element": {"Y 4d": 0.36, "Ru 4d": 0.29, "Pd 4d": 0.079}}, "structure": {"cell": {"a": 3.438, "c": 10.208}, "sites": [["Y", "1a", 0, 0, 0], ["Y", "2g", 0, 0, 0.3252], ["Ru", "2h", 0.5, 0.5, 0.1692], ["Pd", "1d", 0.5, 0.5, 0.5]], "relaxed_in": "r²SCAN", "starting_structure": "a calculated one from the Open Quantum Materials Database"}, "ground_state": {"method": "r²SCAN", "program": "our DFT code", "energy_above_hull_meV_per_atom": 2, "magnetic_order": "none"}, "notes_on_the_results": {"notes": ["Within 1.5 eV of the Fermi level the density of states, per eV and atom and averaged over about 0.1 eV, is highest (2.05) at the lower end of that range. Within 1.5 eV of the Fermi level it is lowest (0.27) at +0.35 eV."]}, "run_times": {"this_property": ["Our DFT code, r²SCAN single point with density of states (6 atoms, 400 k-points, 2,527-point k-mesh for the density of states): 39 s on 4 vCPUs (AMD EPYC)."]}}